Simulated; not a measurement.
{"formula": "NH4Fe(HPO3)2", "space_group": "P6_3mc", "property": "band gap and magnetic moments under pressure", "method": {"name": "r²SCAN+U+rVV10 (U = 2.5 eV on Fe), from cells of slightly less and more volume with the shape and atoms relaxed, at 0 K", "program": "dft", "known_error": "In our tests of r²SCAN on nine mostly stiff crystals without moments, the gap's dE/d ln V was on average 1.0 eV from the measured one and its dE/dP 7 meV per GPa, though a soft crystal's error per GPa can be many times that, and those tests say nothing of a magnet's slopes."}, "notes": ["The remaining notes are on the crystal's structure and ground state.", "In our tests on oxides, the gap in r²SCAN with a U missed measured ones by 0.5 eV on average, and was about as often too wide as too narrow.", "r²SCAN+U+rVV10 can choose the wrong magnetic order, or give one to a crystal that really has none."], "caution": "Some of these results are doubtful; see the notes after them.", "values": {"gap_slope_with_pressure_meV_per_GPa": null, "gap_slope_with_log_volume_eV": null, "least_direct_gap_slope_with_log_volume_eV": null, "log_moment_slope_with_log_volume": null, "hydrostatic_bulk_modulus_GPa": null}, "structure": {"cell": {"a": 5.338, "c": 12.665}, "sites": [["N", "2b", "1/3", "2/3", 0], ["H", "2a", 0, 0, 0.2393], ["H", "2b", "1/3", "2/3", 0.0807], ["H", "2b", "1/3", "2/3", 0.5599], ["H", "6c", 0.2295, 0.7705, 0.972], ["Fe", "2b", "1/3", "2/3", 0.2965], ["P", "2a", 0, 0, 0.3491], ["P", "2b", "1/3", "2/3", 0.6705], ["O", "6c", 0.1566, 0.8434, 0.3893], ["O", "6c", 0.4921, 0.5079, 0.703]], "relaxed_in": "r²SCAN+U+rVV10 (U = 2.5 eV on Fe)", "starting_structure": "a calculated one from the Materials Cloud three-dimensional crystals database, as copied in the data set Massive Atomic Diversity"}, "ground_state": {"method": "r²SCAN+U+rVV10", "program": "dft", "energy_above_hull_meV_per_atom": 37, "band_gap_eV": 2.6, "magnetic_order": "antiferromagnetic"}, "notes_on_the_results": {"notes": ["Under pressure the structure rearranges, with atoms moving by up to 0.72 Å, so the numbers that follow may be far off, and don't count as results. With 2% less and more volume (steps of 0.02 in ln V), and the shape and atoms relaxed, in the same magnetic order, the pressure changes by +0.87 and −1.47 GPa, which is a bulk modulus of 58.4 GPa. Each 1% of volume changes a by 0.14% and c by 0.72%. The r²SCAN+U+rVV10 gap changes by +29 meV when squeezed and by +4 meV when stretched. Those make no single slope. The squeezed side alone gives a dE/d ln V of −1.46 eV and the stretched side 0.21, and neither counts as a result. The least direct gap changes by +29 meV when squeezed and by +4 meV when stretched. Those make no single slope. The squeezed side alone gives a dE/d ln V of −1.46 eV and the stretched side 0.21, and neither counts as a result. The integral of the spin density's size, which is 0.31 μB per atom, changes by −0.01% when squeezed and by +0.02% when stretched, so d ln m/d ln V is 0.01.", "Its elastic constants didn't settle whether the structure is mechanically stable, and these results are for it with its symmetry kept."]}, "run_times": {"this_property": ["r²SCAN+U+rVV10 relaxation in a fixed cell, 8 runs (64 atoms, 60 k-points, spin-polarised): from 2.2 min (5 steps) to 7.0 min (14 steps) on 16 vCPUs, summing to 33 min.", "r²SCAN+U+rVV10 single point with band energies, 3 runs (64 atoms, 60 k-points, bands at 27 k-points, spin-polarised): 67 to 87 s each on 16 vCPUs (AMD EPYC), summing to 3.7 min.", "Together these used 9.8 vCPU-hours."]}}